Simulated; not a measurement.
{"formula": "Pd2AuGa2", "space_group": "P4/mbm", "property": "Bader charges", "method": {"name": "r²SCAN, with Bader's analysis of the density", "program": "our DFT code", "known_error": "In our tests on over 100 crystals, our DFT code's and VASP's mean charges of an element differed by 0.01 e in the median, and by about 0.3 e at most, in perchlorates, where our DFT code's match a calculation with all the electrons."}, "notes": ["A Bader charge is not an oxidation state: in a salt it's usually smaller, and in an alloy it also counts how the atoms share the space.", "Our own script averages the atoms' charges, and gives any maximum of the density on a bond between two like atoms of a non-metal or metalloid to those atoms.", "Electrons between the atoms, as in an electride, count as an atom's unless the density has a maximum there.", "The values leave out spin–orbit coupling."], "structure": {"cell": {"a": 7.137, "c": 3.019}, "sites": [["Pd", "4g", 0.1485, 0.6485, 0], ["Au", "2b", 0, 0, 0.5], ["Ga", "4h", 0.354, 0.854, 0.5]], "relaxed_in": "r²SCAN", "starting_structure": "a calculated one from the Alexandria database"}, "values": {"mean_charges_e": {"Pd": -0.43, "Au": -0.33, "Ga": 0.6}, "mean_basin_volumes_Å3": {"Pd": 16.7, "Au": 19.9, "Ga": 11.8}}, "ground_state": {"method": "r²SCAN", "program": "our DFT code", "energy_above_hull_meV_per_atom": 48, "magnetic_order": "none"}, "run_times": {"this_property": ["Our DFT code, r²SCAN single point with Bader charges (10 atoms, 550 k-points): 35 s on 4 vCPUs (AMD EPYC)."]}}